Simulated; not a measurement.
{"formula": "Mn3Al2Si3O12", "space_group": "Ia-3d", "property": "effective masses", "method": {"name": "r²SCAN+U without spin–orbit coupling or phonons, as the bare bands' conductivity masses, averaged over each edge's carriers at 300 K", "program": "The DFT code and BoltzTraP2 26.3.1"}, "notes": ["The distance to the next band is the least at one k-point, among the states within 0.1 eV of the edge.", "The masses are averaged over magnetic domains.", "The moments are held in their order, which a real crystal may have lost at 300 K. Another order, even of nearly the same energy, can halve or double a heavy mass.", "Values are capped at 50 mₑ. A heavier mass is only rough, and the interpolation's noise can make it far too light.", "These masses can depend strongly on the U, and with the same U two codes differed by a quarter in one of our tests. Real carriers in such a crystal may hop as small polarons, which are left out.", "The remaining notes are on the crystal's structure and ground state.", "In our tests on oxides of divalent Mn or Ni, the gap in r²SCAN with a U was mostly too narrow, by up to 1.8 eV.", "r²SCAN+U can choose the wrong magnetic order, or give one to a crystal that really has none."], "caution": "Some of these results are doubtful; see the notes after them.", "structure": {"cell": {"a": 11.623}, "sites": [["Mn", "24c", 0.125, 0, 0.25], ["Al", "16a", 0, 0, 0], ["Si", "24d", 0.375, 0, 0.25], ["O", "96h", 0.0352, 0.0475, 0.6522]], "relaxed_in": "r²SCAN+U (U = 1.7 eV on Mn)", "starting_structure": "a measured one from the Crystallography Open Database"}, "values": {"electron_mass_mₑ": 0.47, "electron_density_of_states_mass_mₑ": 0.45, "effective_density_of_conduction_states_at_300_K_per_cm3": 7.7e+18, "conduction_bottom_at": "Γ", "distance_to_the_next_conduction_band_of_its_spin_eV": 0.44, "hole_mass_mₑ": "over 50", "hole_density_of_states_mass_mₑ": 18, "effective_density_of_valence_states_at_300_K_per_cm3": 1.9e+21, "valence_top_at": "H", "distance_to_the_next_valence_band_of_its_spin_eV": 0.0}, "ground_state": {"method": "r²SCAN+U", "program": "dft", "energy_above_hull_meV_per_atom": 0, "magnetic_order": "antiferromagnetic", "kind_of_order_is_decided_in_this_method": false}, "notes_on_the_results": {"notes": ["Holes, whose edge lies at H: 51 mₑ in all directions. Their density-of-states mass, with all bands and valleys, is 17.6 mₑ. At the edge's own wavevector, the next band of its spin lies 0.03 eV lower. Among the states within 0.1 eV of the edge, that vertical distance falls to zero.", "The remaining notes are on the crystal's structure and ground state.", "The magnetic order is undecided, since the lowest states are too close to rank with confidence.", "The gap depends on the order: in r²SCAN+U and on the same k-points, another state, with a net moment of 5.0 μB per formula unit, has a gap that is 0.10 eV narrower."], "on_the_method": {"known_error": "We have no test on magnets or on bands as narrow as its holes', whose masses depend strongly on the functional and the U, and whose real carriers often hop as small polarons."}}, "run_times": {"this_property": ["r²SCAN+U single point with band energies, 8 runs (80 atoms, 4×4×4 k-mesh, spin-polarised): from 83 s (bands at 14 k-points) to 11 min (bands at 160 k-points) on 16 vCPUs (AMD EPYC), summing to 51 min.", "BoltzTraP2, band interpolation and Boltzmann transport (80 atoms, 22 bands, 151 irreducible k-points): 9 s on 4 vCPUs (AMD EPYC).", "Together these used 14 vCPU-hours."]}}